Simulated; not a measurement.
{"formula": "CdSnP14", "space_group": "Pnma", "property": "Mössbauer parameters", "of": {"nucleus": "119Sn"}, "method": {"name": "r²SCAN", "program": "dft", "known_error": "In our tests its isomer shifts missed 27 measured ones by 0.12 mm/s on average, and its splittings were typically a quarter off, and too large for tin(II)."}, "notes": ["The parameters are for atoms at rest. Velocities are for the γ ray of 23.87 keV. The splitting has the sign of eQVzz, for the excited level's tabulated quadrupole moment Q of −132 mb (Stone, IAEA, INDC(NDS)-0833, 2021).", "The isomer shift is against CaSnO₃ or SnO₂, from the density at the nucleus by a straight line that is fitted to the measured shifts of 27 sites. How well it ranks similar crystals hasn't been tested.", "Spin–orbit coupling is left out, which can move the gradients at and beside Sn. In our tests it moved some heavy elements' by next to nothing, and Bi's in Bi₂Se₃ by over half.", "The remaining notes are on the crystal's structure and ground state.", "The gap in r²SCAN is typically 20 to 30% too narrow, by our tests."], "values": {"sites": {"Sn": {"isomer_shift_mm_per_s": 3.26, "quadrupole_splitting_mm_per_s": 1.65, "Vzz_1e21_V_per_m2": -19.8, "asymmetry": 0.05, "Vzz_axis": "at 34° to its shortest bond (to P)"}}}, "structure": {"cell": {"a": 13.253, "b": 9.841, "c": 11.062}, "sites": [["Cd", "4c", 0.1792, 0.25, -0.0044], ["Sn", "4c", 0.3315, 0.25, 0.6002], ["P", "4c", 0.0267, 0.25, 0.8372], ["P", "4c", 0.0904, 0.25, 0.393], ["P", "4c", 0.3281, 0.25, 0.8439], ["P", "4c", 0.452, 0.25, 0.2237], ["P", "8d", 0.024, 0.5758, 0.8473], ["P", "8d", 0.0594, 0.082, 0.7115], ["P", "8d", 0.0808, 0.5784, 0.4102], ["P", "8d", 0.139, 0.0458, 0.1356], ["P", "8d", 0.18, 0.0763, 0.3251]], "relaxed_in": "r²SCAN", "starting_structure": "a calculated one from the Materials Project"}, "ground_state": {"method": "r²SCAN", "program": "dft", "energy_above_hull_meV_per_atom": 0, "magnetic_order": "none"}, "notes_on_the_results": {"notes": ["By Löwdin's projections, Sn's valence shell holds 1.81 s and 1.95 p electrons, of which the p orbital along the axis of Vzz holds 0.80 electrons, and the two across it 0.57 each on average. These counts move charge from anions to cations, so they compare only between sites with like neighbours, and to about 0.03 electron. In our tests such counts followed large changes of a gradient, but not always those of about 10%. In a few test crystals an s electron was worth about +3.6 mm/s of shift, and a p electron −0.4."]}, "run_times": {"this_property": ["r²SCAN single point with electric field gradients (64 atoms, 36 k-points): 34 s on 16 vCPUs (AMD EPYC).", "r²SCAN single point (64 atoms, 36 k-points): 62 s on 16 vCPUs (AMD EPYC).", "Together these used 26 vCPU-minutes."]}}